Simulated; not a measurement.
{"formula": "Sr2ScCrAsO3", "space_group": "P4/nmm", "property": "magnetic ordering temperature, exchange couplings and magnons", "method": {"name": "r²SCAN linear response, with a classical Monte Carlo", "program": "The DFT code and UppASD 6.0.2"}, "notes": ["These values belong to the calculated collinear order, which may well not be the real one, and another order would have others.", "The spins are turned slightly, with all the electrons free to relax, and the energy is mapped on E = −Σ J e·e over pairs of unit vectors, so a positive J favours parallel spins.", "The model leaves out anisotropy, which can hold a collinear order against a small gain.", "The Curie–Weiss temperature is much rougher than an ordering temperature, and can have the wrong sign where couplings compete.", "A coupling's neighbours are the number of such pairs that an atom of its first site has, on average.", "The remaining notes are on the crystal's structure and ground state.", "Without a U, r²SCAN can turn an insulating oxide or halide with moments into a metal.", "r²SCAN can give a metal moments that are too large, or that the real one lacks, and can choose the wrong order."], "caution": "Some of these results are doubtful; see the notes after them.", "values": {"neel_temperature_K": null, "mean_field_temperature_K": null, "curie_weiss_temperature_K": 473, "model_keeps_the_order": false, "magnon_bandwidth_meV": null, "mean_spins_with_what_they_induce_μB": {"Cr": 2.96}, "chief_couplings": [{"pair": "Cr–Cr", "distance_Å": 2.87, "neighbours": 4, "spins": "opposed", "J_meV": 3.1}, {"pair": "Cr–Cr", "distance_Å": 4.06, "neighbours": 4, "spins": "parallel", "J_meV": 40.1}, {"pair": "Cr–Cr", "distance_Å": 5.75, "neighbours": 4, "spins": "parallel", "J_meV": -20.9}, {"pair": "Cr–Cr", "distance_Å": 8.13, "neighbours": 4, "spins": "parallel", "J_meV": 3.2}, {"pair": "Cr–Cr", "distance_Å": 9.09, "neighbours": 8, "spins": "parallel", "J_meV": 3.5}, {"pair": "Cr–Cr", "distance_Å": 10.36, "neighbours": 8, "spins": "opposed", "J_meV": -3.5}]}, "structure": {"origin_choice": 2, "cell": {"a": 4.063, "c": 16.153}, "sites": [["Sr", "2c", 0.25, 0.25, 0.1967], ["Sr", "2c", 0.25, 0.25, 0.4162], ["Sc", "2c", 0.25, 0.25, 0.6873], ["Cr", "2a", 0.75, 0.25, 0], ["As", "2c", 0.25, 0.25, 0.9049], ["O", "2c", 0.25, 0.25, 0.565], ["O", "4f", 0.75, 0.25, 0.2927]], "relaxed_in": "r²SCAN", "starting_structure": "a calculated one from the Open Quantum Materials Database"}, "ground_state": {"method": "r²SCAN", "program": "dft", "energy_above_hull_meV_per_atom": 0, "magnetic_order": "antiferromagnetic"}, "notes_on_the_results": {"notes": ["With all its spins parallel, the crystal lies 198 meV per spin above this order in r²SCAN, which is far more than in the model. So its spins don't follow the model, and none of these values can be relied on.", "An oxide or a halide without a gap is often a false metal, whose couplings can be far from the real crystal's.", "In this calculation it is a metal.", "All of one atom's couplings add up to: Cr +114 meV. In such a sum each counts as positive where it favours this order. The model fades them out between 12 and 24 Å, and each sum is of the faded ones, though the chief couplings are given whole. In the model, parallel spins lie 4.4 meV per spin below this order, with the structure held.", "Cooled in UppASD, the model ends in a spiral or canted state, 4.4 meV per spin below this order. That gain is 7.3% of the cooled state's energy. In that state the Cr–Cr pairs at 10.36 Å that are opposed in this order have a mean cosine of +1.00, and the Cr–Cr pairs at 14.37 Å that are opposed in this order have a mean cosine of +1.00.", "In a classical Monte Carlo (UppASD) the cooled state orders at 247 K, against 473 K in mean field. Since that state isn't the collinear order that was calculated, neither of its temperatures is given as a value. Couplings from small turns may not hold so far from the calculated order, so they suggest only that turning some spins would lower it. In one direction its order has next to no stiffness, since its layers or chains are hardly coupled or since couplings cancel, and a lone layer or chain of such spins never quite orders. So the Monte Carlo's figure is only an estimate: the temperature at which the order spreads across the finite sample that was simulated, or across one of its layers. Whether and where the real crystal orders would depend on its anisotropy and on quantum fluctuations, which are left out.", "The response is on a k-mesh of 432 points, with a smearing of 0.1 eV.", "A metal's distant couplings converge slowly. In our test on 142 metals of up to 16 atoms, by the force theorem, a k-mesh 1.5 times as fine, with the couplings faded out by 36 Å, changed the mean-field temperature by a median 1%. It changed those stiffnesses and magnon speeds that we would give as values by a median 3%, and one in ten by over 14%, and it reversed the order's stability against small turns in 9 of the metals."]}, "run_times": {"this_property": ["r²SCAN single point (16 atoms, 64 k-points, spin-polarised, light settings): 39 s on 4 vCPUs (AMD EPYC).", "r²SCAN single point with exchange couplings (16 atoms, 432 k-points, spin-polarised): 11 min on 16 vCPUs (Intel Xeon).", "UppASD, classical Heisenberg Monte Carlo temperature scan with the model's ground state (2 spins and 462 couplings per cell, supercells of some thousands of spins): 13 min on 2 vCPUs (Intel Xeon).", "Together these used 3.3 vCPU-hours."]}}